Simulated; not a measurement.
{"property": "how strain changes a point defect's energies", "host": "orthorhombic NiSi", "formula": "NiSi", "defect": "W on a site of Ni", "symbol": "W_Ni", "method": "Plane-wave PAW DFT, in a supercell of 96 sites with 4×4×4 k-points, Methfessel–Paxton smearing of 0.2 eV and the defect's own symmetry, at 0 K and without vibrations, dispersion or spin–orbit coupling. It started on that site and was rattled and relaxed, and no other site was searched. PBEsol relaxed the atoms to 0.005 eV/Å without strain, and to 0.01 at each strain of the series. r²SCAN and RPBE each moved the atoms again, without strain. Each method has its own lattice and elastic constants, and its cutoff's middle is 390 eV in PBEsol, 570 eV in r²SCAN and 390 eV in RPBE. Each relaxed cell was searched for lower electronic states of that symmetry. A strained one starts from the unstrained structure and magnetic order, so another form may come lower under strain. Dipoles come from the stress less the perfect supercell's, averaged over the defect's own symmetry.", "known_error": "On about 4×4×4 k-points the main method (PBEsol, or RPBE in Fe, Co and Ni) missed 63 measured volumes of solutes and vacancies in elemental metals by just over 25% of their mean size on average, with every clear sign right, which narrowly fails a mark that was set beforehand. It was worst in iron and for both vacancies that were checked, whose contractions came out about twice the measured ones. No compound was checked. The series' departures from straight lines depend on the k-mesh, and are unsure.", "definitions": "Strain and stress are positive in tension. The conventional cell's a lies along x and its b in the plane of x and y, and tensors are listed as xx, yy, zz, yz, xz and xy. The elastic dipole is minus the formation energy's slope in the strain, with the atoms' chemical potentials fixed. The relaxation volume is that energy's slope in the pressure, where 1 Å³ is 6.24 meV/GPa. It's the crystal's change of volume at a fixed number of sites. An atom's listed neighbours are only its nearest, and may leave out bonds that are over about a tenth longer. Under biaxial strain the crystal is a film on the named plane with a free face, and under uniaxial stress a bar along the named direction with free sides, both by linear elasticity.", "notes": ["In this host the slopes under biaxial strain or uniaxial stress depend on the k-mesh, and are rough. In four repeats on a finer k-mesh in this host, a slope under biaxial strain or uniaxial stress moved by 12 to 43% of its record's largest."], "host_crystal": {"space_group": "Pnma", "a_b_c_Å": {"PBEsol": [5.099, 3.359, 5.511], "r²SCAN": [5.111, 3.345, 5.568], "RPBE": [5.213, 3.378, 5.667]}, "volume_per_atom_Å3": {"PBEsol": 11.8, "r²SCAN": 11.9, "RPBE": 12.48}, "bulk_modulus_GPa": {"PBEsol": 182, "r²SCAN": 179, "RPBE": 156}, "elastic_constants_in_PBEsol_GPa": {"C11": 294, "C12": 178, "C13": 100, "C22": 244, "C23": 165, "C33": 246, "C44": 119, "C55": 142, "C66": 141}}, "structure_in_PBEsol": {"point_group_within_0.04_Å": "m", "in_words": "One W has 6 Si at 2.36 to 2.50 Å, and lies 0.17 Å from a site of Ni, which in the perfect crystal has 6 neighbours at a mean 2.33 Å.", "nearest_atoms_Å": ["W 0.00 0.00 0.00", "Si -1.84 0.00 -1.48", "Si 1.63 1.77 -0.43", "Si 1.63 -1.77 -0.43", "Si -1.05 -1.65 1.48", "Si -1.05 1.65 1.48", "Si 0.81 0.00 2.37"]}, "Bader_charges_and_volumes_in_PBEsol": "W +0.03 e and 15.6 Å³; the perfect host's Ni -0.57 e and 12.2 Å³; the perfect host's Si +0.57 e and 11.4 Å³", "elastic_dipole_eV": {"PBEsol": [11.4, 7.1, 11.0, 0.0, 1.3, 0.0], "r²SCAN": [11.5, 6.6, 11.8, 0.0, 1.3, 0.0], "RPBE": [9.7, 5.2, 10.4, 0.0, 1.1, 0.0]}, "relaxation_volume_Å3": {"PBEsol": 9.3, "r²SCAN": 9.5, "RPBE": 9.2}, "slopes_of_the_formation_energy": {"meV_per_%_of_biaxial_strain": {"(0 0 1)": {"PBEsol": -66, "r²SCAN": -64, "RPBE": -45}}, "meV_per_%_of_strain_under_uniaxial_stress": {"[1 0 0]": {"PBEsol": -71, "r²SCAN": -74, "RPBE": -67}}}, "agreement_of_the_methods": "Each of the defect's volumes and slopes has 3 methods. Of the 3 that aren't close to zero, they agree on every sign, and their range is a median 11% of the largest size.", "series_in_PBEsol": {"hydrostatic_pressure": {"volume_change_%": [-1.5, 0.0, 1.5], "pressure_GPa": [2.82, 0.0, -2.63], "defect": {"change_in_formation_energy_meV": [163, 0, -155], "mean_distance_from_W_to_its_6_nearest_Si_Å": [2.437, 2.446, 2.454]}}, "biaxial_strain_on_(0 0 1)": {"strain_%": [-2.0, -1.0, 0.0, 1.0, 2.0], "stress_GPa": [-6.68, -3.2, 0.0, 2.91, 5.59], "volume_change_per_unit_strain": 0.92, "defect": {"change_in_formation_energy_meV": [98, 57, 0, -74, -157], "mean_distance_from_W_to_its_6_nearest_Si_Å": [2.427, 2.436, 2.446, 2.455, 2.464]}}, "uniaxial_stress_along_[1 0 0]": {"strain_%": [-1.0, 0.0, 1.0], "stress_GPa": [-1.74, 0.0, 1.46], "volume_change_per_unit_strain": 0.32, "defect": {"change_in_formation_energy_meV": [72, 0, -73], "mean_distance_from_W_to_its_6_nearest_Si_Å": [2.445, 2.446, 2.446]}}}, "run_times": ["PBEsol relaxation, in the DFT code (96 atoms): 28 s on 32 vCPUs (AMD EPYC).", "PBEsol relaxation and search for lower states of the perfect supercell, in the DFT code (96 atoms): 40 s on 32 vCPUs (AMD EPYC).", "PBEsol relaxation and search for lower states, in the DFT code (96 atoms): 338 s on 32 vCPUs (AMD EPYC).", "PBEsol relaxations and searches for lower states under strain of the perfect supercell, in the DFT code, 3 runs (96 atoms): 86 to 167 s each on 32 vCPUs (AMD EPYC).", "PBEsol relaxations and searches for lower states under strain, in the DFT code, 3 runs (96 atoms): 485 to 1,300 s each on 32 vCPUs (AMD EPYC).", "r²SCAN relaxation and search for lower states of the perfect supercell, in the DFT code (96 atoms): 93 s on 32 vCPUs (AMD EPYC).", "r²SCAN relaxation and search for lower states, in the DFT code (96 atoms): 710 s on 32 vCPUs (AMD EPYC).", "RPBE relaxation and search for lower states of the perfect supercell, in the DFT code (96 atoms): 44 s on 32 vCPUs (AMD EPYC).", "RPBE relaxation and search for lower states, in the DFT code (96 atoms): 480 s on 32 vCPUs (AMD EPYC)."]}